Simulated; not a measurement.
{"formula": "Y5SbTe4", "space_group": "I4/mmm", "property": "Bader charges", "method": {"name": "r²SCAN+rVV10, with Bader's analysis of the density", "program": "our DFT code", "known_error": "In our tests on over 100 crystals, our DFT code's and VASP's mean charges of an element differed by 0.01 e in the median, and by about 0.3 e at most, in perchlorates, where our DFT code's match a calculation with all the electrons."}, "notes": ["Sites are numbered by element in the order of the structure's list, and are given only where an element's atoms differ by 0.05 e or more.", "A Bader charge is not an oxidation state: in a salt it's usually smaller, and in an alloy it also counts how the atoms share the space.", "Our own script averages the atoms' charges, and gives any maximum of the density on a bond between two like atoms of a non-metal or metalloid to those atoms.", "Electrons between the atoms, as in an electride, count as an atom's unless the density has a maximum there.", "The values leave out spin–orbit coupling."], "values": {"mean_charges_e": {"Y": 1.64, "Sb": -1.95, "Te": -1.56}, "charges_of_unlike_sites_e": {"Y1": 1.67, "Y2": 1.58, "Y3": 1.68, "Te1": -1.49, "Te2": -1.63}, "mean_basin_volumes_Å3": {"Y": 17.4, "Sb": 41.7, "Te": 40.8}}, "structure": {"cell": {"a": 4.305, "c": 31.462}, "sites": [["Y", "2a", 0, 0, 0], ["Y", "4e", 0, 0, 0.2098], ["Y", "4e", 0, 0, 0.4062], ["Sb", "2b", 0, 0, 0.5], ["Te", "4e", 0, 0, 0.1032], ["Te", "4e", 0, 0, 0.307]], "relaxed_in": "r²SCAN+rVV10", "starting_structure": "a calculated one from the Alexandria database"}, "ground_state": {"method": "r²SCAN+rVV10", "program": "our DFT code", "energy_above_hull_meV_per_atom": 22, "magnetic_order": "none"}, "run_times": {"this_property": ["Our DFT code, r²SCAN+rVV10 single point with Bader charges (10 atoms, 288 k-points): 28 s on 4 vCPUs (AMD EPYC)."]}}